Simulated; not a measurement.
{"formula": "HfZr2Se6", "space_group": "P-3m1", "property": "Seebeck coefficient against doping and temperature", "of": {"carriers": "electrons"}, "method": {"name": "Boltzmann equation at a constant relaxation time, on r²SCAN's bands with spin–orbit coupling and without rVV10", "program": "The DFT code and BoltzTraP2 26.3.1", "known_error": "In our tests on 18 doped crystals with gaps under 1 eV in r²SCAN, it missed 76 measured coefficients by 24 μV/K in the median, and nine in ten by under 100. Our checks add no k-points between the lines that a note describes, so a value can occasionally be off by several times what they show, above all where many bands cross near an edge, as in a supercell."}, "notes": ["The undoped values hang on the gap, and the coefficient above all on the assumption that electrons and holes have the same relaxation time. At 300 K they hold only for a perfect crystal, since a real one's defects can outnumber so few carriers.", "Each mass is that of one parabolic band with as many electrons and the same conductivity or Seebeck coefficient. Those are of the electrons alone, and count the undoped crystal's own among them.", "While one sign of carrier conducts, the coefficient depends on how the relaxation time changes with energy, and not on its length. The second set of values has scattering in proportion to the density of states, which in doped crystals missed measurements by more, nearly always falling short, and sometimes had the wrong sign.", "Doping only moves the Fermi level in the static crystal's bands, which is crude at 10²¹ per cm³. Phonon drag and polarons are left out, and whether the crystal can be so doped or so heated isn't calculated.", "The remaining notes are on the crystal's structure and ground state.", "With spin–orbit coupling a gap in r²SCAN+rVV10 is usually too narrow, so it needn't be nearer the real one than the gap without."], "caution": "Some of these results are doubtful; see the notes after them.", "structure": {"cell": {"a": 3.776, "c": 18.574}, "sites": [["Hf", "1a", 0, 0, 0], ["Zr", "2c", 0, 0, 0.3333], ["Se", "2d", "1/3", "2/3", 0.0834], ["Se", "2d", "1/3", "2/3", 0.418], ["Se", "2d", "1/3", "2/3", 0.7515]], "relaxed_in": "r²SCAN+rVV10", "starting_structure": "a calculated one, made by putting other elements into a structure from the Materials Project or the Crystallography Open Database and relaxing it with the learned potential PET-OMat"}, "values": {"net_doping_per_cm3": [1e+18, 1e+19, 1e+20, 1e+21], "seebeck_coefficient_microvolt_per_K": {"300 K": [-569, -372, -184, -60], "600 K": [-270, -455, -273, -110], "900 K": [-20, -212, -319, -150]}, "seebeck_coefficient_with_scattering_by_density_of_states_microvolt_per_K": {"300 K": [-526, -330, -147, -40], "600 K": [10, -388, -221, -71], "900 K": [157, -3, -254, -103]}, "seebeck_coefficient_by_axis_microvolt_per_K": {"a": {"300 K": [-573, -376, -186, -60], "600 K": [-380, -462, -275, -111], "900 K": [-125, -290, -323, -150]}, "c": {"300 K": [-502, -304, -112, -13], "600 K": [456, -255, -186, -36], "900 K": [405, 387, -103, null]}}, "conductivity_over_relaxation_time_1e18_per_ohm_m_s": {"300 K": [0.047, 0.47, 4.5, 40], "600 K": [0.088, 0.44, 4.2, 39], "900 K": [0.75, 0.83, 4.1, 38]}, "conductivity_over_relaxation_time_by_axis_1e18_per_ohm_m_s": {"a": {"300 K": [0.067, 0.66, 6.5, 60], "600 K": [0.12, 0.63, 6.2, 58], "900 K": [0.9, 1.1, 6.0, 56]}, "c": {"300 K": [0.0073, 0.071, 0.52, 1.4], "600 K": [0.035, 0.04, 0.31, 1.2], "900 K": [0.44, 0.29, 0.24, 1.0]}}, "undoped_seebeck_coefficient_microvolt_per_K": {"300 K": 59, "600 K": 23, "900 K": 4}, "undoped_seebeck_coefficient_with_scattering_by_density_of_states_microvolt_per_K": {"300 K": 532, "600 K": 256, "900 K": 172}, "undoped_seebeck_coefficient_by_axis_microvolt_per_K": {"a": {"300 K": -211, "600 K": -126, "900 K": -101}, "c": {"300 K": 824, "600 K": 523, "900 K": 404}}, "undoped_conductivity_over_relaxation_time_1e18_per_ohm_m_s": {"300 K": 0.00021, "600 K": 0.08, "900 K": 0.75}, "undoped_conductivity_over_relaxation_time_by_axis_1e18_per_ohm_m_s": {"a": {"300 K": 0.00023, "600 K": 0.092, "900 K": 0.89}, "c": {"300 K": 0.00016, "600 K": 0.055, "900 K": 0.46}}, "undoped_carriers_of_each_sign_per_cm3": {"300 K": 2000000000000000.0, "600 K": 8.4e+17, "900 K": 8.4e+18}, "fermi_level_above_the_conduction_band_bottom_eV": {"300 K": [-0.11, -0.05, 0.02, 0.18], "600 K": [-0.25, -0.15, -0.02, 0.17], "900 K": [-0.29, -0.25, -0.09, 0.14]}, "conductivity_mass_in_electron_masses": {"300 K": [0.6, 0.6, 0.62, 0.7], "600 K": [0.66, 0.66, 0.67, 0.72], "900 K": [0.7, 0.7, 0.7, 0.74]}, "seebeck_mass_in_electron_masses": {"300 K": [1.8, 1.8, 1.8, 2.0], "600 K": [1.9, 1.9, 1.9, 2.0], "900 K": [2.0, 2.0, 2.0, 2.0]}, "highest_power_factor_over_relaxation_time_1e10_W_per_m_K2_s": {"300 K": 16, "600 K": 48, "900 K": 85}, "doping_at_that_power_factor_per_cm3": {"300 K": 6e+20, "600 K": 7e+20, "900 K": 1e+21}, "seebeck_coefficient_at_that_power_factor_microvolt_per_K": {"300 K": -82, "600 K": -130, "900 K": -150}, "with_a_coefficient_of_at_least_100_microvolt_per_K": {"highest_power_factor_over_relaxation_time_1e10_W_per_m_K2_s": {"300 K": 16}, "doping_at_that_power_factor_per_cm3": {"300 K": 4e+20}, "seebeck_coefficient_at_that_power_factor_microvolt_per_K": {"300 K": -101}}, "gap_of_these_bands_eV": 0.5}, "ground_state": {"method": "r²SCAN+rVV10", "program": "dft", "energy_above_hull_meV_per_atom": 1, "magnetic_order": "none"}, "notes_on_the_results": {"notes": ["The undoped crystal's own electrons and holes change the coefficient by 10 μV/K or more up to 10¹⁹ per cm³ at 600 K and up to 10¹⁹ at 900 K, and the second set's often at heavier doping and lower temperature too. Those values hang on the gap, and on giving electrons and holes the same relaxation time. r²SCAN usually makes a gap too narrow. HSE06 gives these bands a gap of 0.82 eV.", "The bands have a gap of 0.50 eV, against a gap of 0.64 eV without spin–orbit coupling.", "The sums count the calculated bands' states within 1.2 eV of the band edges, with BoltzTraP2's limit on the Fermi function's argument (fd._FD_XMAX) set to 60. For the second set, our script finds the mean squared velocity at each energy in bins of 0.005 meV, on up to eight randomly shifted k-meshes.", "BoltzTraP2 interpolated the bands from 613 k-points that symmetry leaves distinct, and misses further points near the edges by about 1 meV. The crystal's lattice planes lie up to 18.6 Å apart, so each k-point near a band edge was put on a line of 16 across the zone, at right angles to those planes. As a check, the sums were repeated with lines of half as many, and with a Fourier series that is smoother from one line to the next, each time with other random shifts. That changes the given tables of Seebeck coefficients and conductivities by 4% or less, with a coefficient's size taken as at least 86 μV/K and at most 500. Any that it changes by over 5%, or doesn't give, is null, as is an axis's coefficient wherever its conductivity is. So is any mass or power factor that rests on one, or itself changes by over 10%, or whose best doping isn't settled.", "The values without an axis are for grains of all orientations side by side. It can conduct under 5% as well along c as it does at best, so the coefficient there is of little use, and a few carriers of the other sign can set it.", "The highest power factor is sought among the dopings of 10¹⁷ to 10²¹ per cm³ that give the coefficient the carriers' own sign, and leave the Fermi level within 0.5 eV of the gap. At 900 K it is still rising at one of those limits. At 300 K its coefficient is under 100 μV/K in size, so the carriers' own conduction of heat would leave a poor thermoelectric.", "The remaining notes are on the crystal's structure and ground state.", "The crystal's relaxation moved far from the starting structure.", "At its size, the gap in r²SCAN+rVV10 is typically 20 to 40% too narrow, by our tests, and can be under half the real one."]}, "run_times": {"this_property": ["r²SCAN single point, 2 runs (9 atoms): 5 s (36 k-points) and 10 s (200 k-points) on 4 vCPUs (AMD EPYC).", "r²SCAN single point with band energies, 2 runs (9 atoms, 144 k-points): 15 s (bands at 33 k-points) and 18 s (bands at 79 k-points) on 4 vCPUs (AMD EPYC).", "r²SCAN+SOC single point with band energies, 3 runs (9 atoms, 144 k-points): from 18 s (bands at 28 k-points) to 34 s (bands at 104 k-points) on 16 vCPUs (AMD EPYC), summing to 84 s.", "r²SCAN+SOC single point with band energies, 2 runs (9 atoms, 144 k-points, bands at 209 k-points): 90 s to 1.7 min each on 16 vCPUs (Intel Xeon).", "BoltzTraP2, band interpolation and Boltzmann transport, 3 runs (9 atoms, 14 bands): from 17 s (313 irreducible k-points) to 54 s (613 irreducible k-points) on 4 vCPUs (AMD EPYC), summing to 2.0 min.", "Together these used 85 vCPU-minutes."]}}